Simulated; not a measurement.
{"formula": "Gd3Al5O12", "space_group": "Ia-3d", "property": "core-level shift in X-ray photoemission", "of": {"line": "O 1s", "reference": "IrO₂, in space group 136"}, "method": {"name": "r²SCAN without spin–orbit coupling, with a core electron taken out of one atom in a supercell of 80 atoms, and the valence electrons relaxed (ΔSCF). Our own script subtracts the reference crystal's result", "program": "VASP 6.6.1, with our DFT code and pydefect 0.10.1 for a charged supercell's images", "known_error": "Our only tests on magnets were ten lines of Fe, Co, Ni, NiO, Co₃Sn₂S₂, CuBi₂O₄ and VN (to which r²SCAN gives moments), of which divalent Cu's lay 1.5 eV below the measured one, and the others from 0.7 below to 0.4 above, while in ionic oxides without moments most lines were about 1 eV too high."}, "notes": ["The spins were started in the crystal's antiferromagnetic order. The reference, IrO₂, is calculated with no moments allowed, so any shift includes what the moments themselves do.", "Counted from the valence band's top, as the known error's measurements of such crystals are too, a shift tells as much of that top as of the atom's charge. Counted from the Fermi level, as most spectra are, the line would lie higher by up to that top's real distance from the conduction band. The top is r²SCAN's, whose error differs between kinds of state, so a small shift between two crystals with unlike tops may be the functional's.", "The f states of Gd are treated as ordinary bands, without spin–orbit coupling or a correction for their correlation. If they lie at the valence band's top, the energy, which is counted from there, is less sure than usual.", "A positive shift is a higher binding energy than the reference's. The initial-state part is from the level's depth in the ground state, and the screening part is positive where the hole is screened less well than in the reference. Satellites, vibrations and surfaces are left out.", "The level's depth is from the crystal's own cell, and the screening part from two runs of the supercell with the same settings, with the hole and without. There the hole's atom is a species of its own, and the others may have softer PAW files.", "The reference was calculated at its measured structure.", "The remaining notes are on the crystal's structure and ground state.", "The gap in r²SCAN is typically 20 to 30% too narrow, by our tests.", "r²SCAN can choose the wrong magnetic order, or give one to a crystal that really has none."], "caution": "The crystal's structure or ground state is in some doubt; see the notes after the results.", "structure": {"cell": {"a": 12.107}, "sites": [["Gd", "24c", 0.125, 0, 0.25], ["Al", "16a", 0, 0, 0], ["Al", "24d", 0.375, 0, 0.25], ["O", "96h", 0.0317, 0.049, 0.6483]], "relaxed_in": "r²SCAN", "starting_structure": "a calculated one from the Materials Project"}, "values": {"binding_energy_from_the_valence_band_top_eV": 528.05, "binding_energy_shift_eV": -1.95, "initial_state_part_eV": -4.14, "screening_part_eV": 2.19, "counted_from": "the valence band's top", "reference_counted_from": "the Fermi level"}, "ground_state": {"method": "r²SCAN", "program": "our DFT code", "energy_above_hull_meV_per_atom": 0, "magnetic_order": "antiferromagnetic", "kind_of_order_is_decided_in_this_method": false}, "notes_on_the_results": {"notes": ["The hole leaves the supercell charged. The screening part includes a correction of +0.56 eV for its periodic images, with the electrons' permittivity of 3.9 that our DFT code gives in PBEsol.", "The remaining notes are on the crystal's structure and ground state.", "The magnetic order is undecided, since the lowest states are too close to rank with confidence.", "The gap depends on the order: in r²SCAN and on the same k-points, another state, with a net moment of 7.0 μB per formula unit, has a gap that is 0.13 eV narrower."]}, "run_times": {"this_property": ["Our DFT code, PBEsol DFPT permittivity and Born charges with their ground state (80 atoms, 3×3×3 k-mesh, further k-points of its own for the field's response, spin-polarised): 3.2 min on 16 vCPUs (AMD EPYC).", "pydefect, image-charge correction: 3 s on 4 vCPUs (AMD EPYC).", "Its runs, timed or not, include those on its reference."]}}